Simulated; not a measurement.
{"formula": "CdZnSi2P4", "space_group": "I-4", "property": "point defect", "of": {"defect": "interstitial H"}, "method": {"name": "HSE06 supercell at one k-point, with the atoms held where r²SCAN left them after a search in PBEsol, and corrected for its size", "program": "VASP 6.6.1, with our DFT code for the band gap and the permittivities, and pydefect 0.10.1 for the correction", "known_error": "Hydrogen's levels were 0.09 eV from measured ones on average in eight semiconductors."}, "notes": ["Charges from +1 to −1 were calculated, in a supercell of 48 atoms whose images lie 10.2 Å apart. There, at one mean-value k-point, away from Γ, VASP relaxed ten defect structures with PBEsol, and then, with r²SCAN, the best at each charge that the defect held. A relaxation stops, often at its first step in the second functional, once it is predicted to gain under 4 meV more in the first or 8 meV in the second, and that gain is counted. One that runs out of steps may have up to 50 meV left. The size correction (after Kumagai and Oba) uses a static permittivity of 11.6 to 11.8 by axis.", "Only its likeliest places were calculated, so a lower one may have been missed. Only the nearest neighbours are listed, so longer bonds may be left out.", "The remaining notes are on the crystal's structure and ground state.", "The gap in r²SCAN is typically 20 to 30% too narrow, by our tests."], "values": {"host_band_gap_eV": 2.13, "stable_charges": [1, -1], "transition_levels": [{"charges": "+1/-1", "above_valence_band_eV": 1.52, "below_conduction_band_eV": 0.61}]}, "structure": {"cell": {"a": 5.527, "c": 10.512}, "sites": [["Cd", "2a", 0, 0, 0], ["Zn", "2c", 0, 0.5, 0.25], ["Si", "2b", 0, 0, 0.5], ["Si", "2d", 0, 0.5, 0.75], ["P", "8g", 0.2183, 0.2385, 0.6304]], "relaxed_in": "r²SCAN", "starting_structure": "a calculated one from the Open Quantum Materials Database"}, "ground_state": {"method": "r²SCAN", "program": "our DFT code", "energy_above_hull_meV_per_atom": 14, "magnetic_order": "none"}, "notes_on_the_results": {"notes": ["VASP then ran HSE06 on three of the defect's structures and on the perfect cell, with the atoms held. Those are the states that were stable in r²SCAN or might become so, and the hybrid hasn't tested any other charge. The valence-band top is the perfect cell's highest level, moved by r²SCAN's step from its k-point to the true top, and the gap of 2.1 eV is HSE06's by our DFT code.", "As the Fermi level rises through the gap, the defect's charge goes from +1 to −1. (+1/−1) lies 1.52 eV above the valence-band top and 0.61 eV below the conduction-band bottom. It takes more than one electron at once (negative U), and there the charge 0 lies 0.57 eV higher by a hydrogen-like estimate.", "Counting from the valence-band top, the study from r²SCAN's energies, in the same gap, has (+1/−1) at 1.48 eV.", "At a charge of +1, it has 1 P at 1.39 Å. At a charge of −1, it has 1 Si at 1.54 Å."]}, "run_times": {"this_property": ["Our DFT code, r²SCAN single point (8 atoms, 4×4×4 k-mesh): 6 s on 4 vCPUs (AMD EPYC).", "Our DFT code, HSE06 single point with band energies (8 atoms, 4×4×4 k-mesh, bands at 1 k-point): 25 s on 16 vCPUs (AMD EPYC).", "Our DFT code, r²SCAN single point with band energies (8 atoms, 128 k-points, bands at 4 k-points): 14 s on 4 vCPUs (Intel Xeon).", "Our DFT code, r²SCAN DFPT Γ-point phonons, permittivity and Born charges with their ground state (8 atoms, 5×5×5 k-mesh, further k-points of its own for the field's response): 24 s on 16 vCPUs (AMD EPYC).", "pydefect, finite-size charge corrections, 12 runs: 2 to 3 s each on 4 vCPUs, summing to 29 s.", "Its runs, timed or not, include those on the perfect crystal, and the semilocal search for the defect's structures."]}}